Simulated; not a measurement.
{"formula": "Y2Ni2Ga", "space_group": "Immm", "property": "plasma frequency and Fermi velocity", "method": {"name": "r²SCAN", "program": "The DFT code and BoltzTraP2 26.3.1", "known_error": "In our tests on 28 metals, its plasma frequencies missed the measured ones by 13% in the median and were mostly too high, most of all in the magnets Fe and FeSn, at 1.7 and 2.6 times the measured."}, "notes": ["BoltzTraP2 interpolated the bands from 965 irreducible k-points. The sums over the Fermi surface are at 300 K, without spin–orbit coupling. The plasma frequency is Drude's, unscreened. All electrons are taken to have one mean free path λ, which isn't calculated. Correlations that make electrons heavier are left out."], "caution": "The crystal's structure or ground state is in some doubt; see the notes after the results.", "structure": {"cell": {"a": 4.169, "b": 5.328, "c": 8.263}, "sites": [["Y", "4i", 0, 0, 0.2983], ["Ni", "4g", 0, 0.2675, 0], ["Ga", "2b", 0, 0.5, 0.5]], "relaxed_in": "r²SCAN", "starting_structure": "a calculated one from the Materials Project"}, "values": {"plasma_frequency_eV": 3.9, "rms_fermi_velocity_1e5_m_per_s": 4.34, "resistivity_times_mean_free_path_1e-16_ohm_m2": 14.8, "lowest_plasma_frequency_eV": 2.63, "highest_plasma_frequency_eV": 4.91, "resistivity_times_mean_free_path_along_best_axis_1e-16_ohm_m2": 10.7, "resistivity_times_mean_free_path_along_worst_axis_1e-16_ohm_m2": 27.3}, "ground_state": {"method": "r²SCAN", "program": "dft", "energy_above_hull_meV_per_atom": 0, "magnetic_order": "none"}, "notes_on_the_results": {"notes": ["The plasma frequency is 4.91 eV along a, 3.81 along c and 2.63 along b, with a root mean square of 3.90.", "The resistivity times λ is 10.7 × 10⁻¹⁶ Ω m² along a, 13.9 along c and 27.3 along b, with a harmonic mean of 14.8.", "The remaining notes are on the crystal's structure and ground state.", "Learned potentials relaxed some other structures of this formula and put them higher, and DFT didn't calculate them, so one may still be lower."]}, "run_times": {"this_property": ["r²SCAN single point with band energies, 5 runs (5 atoms, 480 k-points): from 13 s (bands at 320 k-points) to 53 s (bands at 965 k-points) on 4 vCPUs, summing to 1.9 min.", "BoltzTraP2, band interpolation and Boltzmann transport, 3 runs (5 atoms, 4 bands): from 5 s (152 irreducible k-points) to 8 s (965 irreducible k-points) on 4 vCPUs (Intel Xeon), summing to 18 s.", "Together these used 8.9 vCPU-minutes."]}}